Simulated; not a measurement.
{"formula": "ScMgZrZn", "space_group": "P4mm", "property": "Bader charges", "method": {"name": "r²SCAN, with Bader's analysis of the density", "program": "our DFT code", "known_error": "In our tests on over 100 crystals, our DFT code's and VASP's mean charges of an element differed by 0.01 e in the median, and by about 0.3 e at most, in perchlorates, where our DFT code's match a calculation with all the electrons."}, "notes": ["A Bader charge is not an oxidation state: in a salt it's usually smaller, and in an alloy it also counts how the atoms share the space.", "Our own script averages the atoms' charges, and gives any maximum of the density on a bond between two like atoms of a non-metal or metalloid to those atoms.", "Electrons between the atoms, as in an electride, count as an atom's unless the density has a maximum there."], "caution": "The crystal's structure or ground state is in some doubt; see the notes after the results.", "structure": {"cell": {"a": 3.328, "c": 7.406}, "sites": [["Sc", "1a", 0, 0, 0], ["Mg", "1b", 0.5, 0.5, 0.2778], ["Zr", "1a", 0, 0, 0.5519], ["Zn", "1b", 0.5, 0.5, 0.7833]], "relaxed_in": "r²SCAN", "starting_structure": "a calculated one from the Alexandria database"}, "values": {"mean_charges_e": {"Sc": 1.23, "Mg": 0.94, "Zr": -0.36, "Zn": -1.8}, "mean_basin_volumes_Å3": {"Sc": 14.5, "Mg": 11.2, "Zr": 29.6, "Zn": 26.7}}, "ground_state": {"method": "r²SCAN", "program": "our DFT code", "energy_above_hull_meV_per_atom": 55, "magnetic_order": "ferromagnetic"}, "notes_on_the_results": {"notes": ["The remaining notes are on the crystal's structure and ground state.", "DFT often gives a metal weak moments that the real one lacks, so this one's may not be real."]}, "run_times": {"this_property": ["Our DFT code, r²SCAN single point with Bader charges (4 atoms, 2,700 k-points, spin-polarised): 94 s on 4 vCPUs (AMD EPYC)."]}}